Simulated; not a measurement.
{"formula": "ZnBeTe2", "space_group": "Pmn2_1", "property": "point defect", "of": {"defect": "Be vacancy"}, "method": {"name": "HSE06 supercell at one k-point, with the atoms held where r²SCAN+rVV10 left them after a search in PBEsol, and corrected for its size", "program": "VASP 6.6.1, with our DFT code for the band gap and the permittivities, and pydefect 0.10.1 for the correction"}, "notes": ["Charges from +4 to −2 were calculated, in a supercell of 48 atoms whose images lie 9.9 Å apart. There, at one mean-value k-point, away from Γ, VASP relaxed 38 defect structures with PBEsol, and then, with r²SCAN+rVV10, the best at each charge that the defect held. A relaxation stops, often at its first step in the second functional, once it is predicted to gain under 4 meV more in the first or 8 meV in the second, and that gain is counted. One that runs out of steps may have up to 50 meV left. The size correction (after Kumagai and Oba) uses a static permittivity of 9.0 to 9.3 by axis.", "At a charge of 0 or above, the vacancy's holes can bond the anions around it in many ways. So further starting structures brought those anions together, or moved one towards the empty site. The most promising new structures, if any, were also relaxed in r²SCAN+rVV10, and count where it finds them clearly lower. A still lower one isn't ruled out.", "Each charge's spin was chosen at a k-point that splits degenerate levels, and in PBEsol unless another came close there, so a higher one may be the true one.", "The remaining notes are on the crystal's structure and ground state.", "The gap in r²SCAN+rVV10 is typically 20 to 30% too narrow, by our tests.", "With spin–orbit coupling a gap in r²SCAN+rVV10 is usually too narrow, so it needn't be nearer the real one than the gap without."], "caution": "Some of these results are doubtful; see the notes after them.", "structure": {"cell": {"a": 4.121, "b": 7.19, "c": 6.796}, "sites": [["Zn", "2a", 0, 0.0901, 0], ["Be", "2a", 0, 0.4222, 0.4972], ["Te", "2a", 0, 0.1013, 0.3837], ["Te", "2a", 0, 0.4316, 0.8623]], "relaxed_in": "r²SCAN+rVV10", "starting_structure": "a calculated one from the Alexandria database"}, "values": {"host_band_gap_eV": 2.57, "stable_charges": [0, -1, -2], "transition_levels": [{"charges": "0/-1", "above_valence_band_eV": null, "below_conduction_band_eV": null}, {"charges": "-1/-2", "above_valence_band_eV": null, "below_conduction_band_eV": null}]}, "ground_state": {"method": "r²SCAN+rVV10", "program": "our DFT code", "energy_above_hull_meV_per_atom": 24, "magnetic_order": "none"}, "notes_on_the_results": {"notes": ["VASP then ran HSE06 on five of the defect's structures and on the perfect cell, with the atoms held. Those are the states that were stable in r²SCAN or might become so, and the hybrid hasn't tested any other charge. The valence-band top is the perfect cell's highest level, moved by r²SCAN's step from its k-point to the true top, and the gap of 2.6 eV is HSE06's by our DFT code. These values leave out spin–orbit coupling, which narrows the ground state's gap by 0.25 eV.", "A carrier is widely spread in the hybrid. In so small a cell its exchange with itself and the size correction then make its level too deep, so that isn't settled. In our tests such acceptors came out 0.15 to 0.35 eV deeper than measured.", "As the Fermi level rises through the gap, the defect's charge goes from 0 to −1, then −2. (0/−1) isn't settled, and came out 0.10 eV above the valence-band top and 2.47 eV below the conduction-band bottom. (−1/−2) isn't settled, and came out 0.55 eV above the valence-band top and 2.02 eV below the conduction-band bottom. No positive state was found to be stable in the gap (though the crossing (+1/0) lies only 0.26 eV inside the valence band).", "Counting from the valence-band top, the study from r²SCAN+rVV10's energies, in the same gap, has (0/−1) not settled; (−1/−2) at 0.41 eV.", "At a charge of −2, its 4 nearest Te (at first 2.43 to 2.49 Å away) move about 0.05 Å inwards. At a charge of −1, with one unpaired electron and 50% of the atoms' spin on three Te, its 4 nearest Te (at first 2.43 to 2.49 Å away) move about 0.05 Å inwards. At a charge of 0, with two unpaired electrons and 44% of the atoms' spin on three Te, its 4 nearest Te (at first 2.43 to 2.49 Å away) move about 0.05 Å inwards.", "At a charge of 0 and −1 a carrier has a wide orbital, which in so small a cell gains up to 0.11 eV too much by exchange with itself, so it may be bound that much less.", "HSE06 often makes so wide a gap too narrow, by a few tenths of an eV or, in the widest, by over 2 eV, so levels may lie further from one edge or both than is given, and one just inside the true gap may be missed."], "on_the_method": {"known_error": "This sort of defect wasn't checked systematically, but donors' levels deeper than 0.1 eV were 0.3 eV from measured ones on average, and anion vacancies' 0.5 eV."}}, "run_times": {"this_property": ["Our DFT code, r²SCAN single point, 2 runs (8 atoms): 4 s (54 k-points) and 10 s (180 k-points) on 4 vCPUs (AMD EPYC).", "Our DFT code, r²SCAN single point with band energies, 4 runs (8 atoms, 54 k-points): from 6 s (bands at 7 k-points) to 14 s (bands at 78 k-points) on 4 vCPUs (AMD EPYC), summing to 34 s.", "Our DFT code, HSE06 single point with band energies (8 atoms, 54 k-points, bands at 3 k-points): 48 s on 16 vCPUs (AMD EPYC).", "Our DFT code, r²SCAN single point with band energies (8 atoms, 108 k-points, bands at 4 k-points): 16 s on 4 vCPUs (AMD EPYC).", "Our DFT code, r²SCAN DFPT Γ-point phonons, permittivity and Born charges with their ground state (8 atoms, 72 k-points, further k-points of its own for the field's response): 38 s on 16 vCPUs (AMD EPYC).", "pydefect, finite-size charge corrections, 42 runs: 2 to 3 s each on 4 vCPUs, summing to 85 s.", "Its runs, timed or not, include those on the perfect crystal, and the semilocal search for the defect's structures."]}}